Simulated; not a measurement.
{"formula": "PdCu", "space_group": "Pm-3m", "property": "electron–phonon coupling and superconductivity", "method": {"name": "Harmonic phonons and their coupling to the electrons by linear response in r²SCAN, without spin–orbit coupling, and then the isotropic Eliashberg equations, with an assumed μ* of 0.13, the conventional value (arXiv:cond-mat/9604124), which we take at the phonons' root mean square energy", "program": "dft", "known_error": "In our tests on 39 superconductors it gave 0.3 to 5.5 times the measured transition temperature, and typically 1.3 times, on 20 its λ was typically 1.5 times the value inferred from experiment, and a few metals that hardly superconduct, or don't, got transitions of up to 12 K."}, "notes": ["The mesh of phonons stands for a supercell 13 Å wide. The electrons' smearing of 0.4 eV, with which the phonons were calculated, can hide a weak charge-density wave.", "A transition temperature of zero means that none was found down to 0.1 K."], "caution": "The crystal's structure or ground state is in some doubt; see the notes after the results.", "structure": {"cell": {"a": 2.98}, "sites": [["Pd", "1a", 0, 0, 0], ["Cu", "1b", 0.5, 0.5, 0.5]], "relaxed_in": "r²SCAN", "starting_structure": "a measured one from the Crystallography Open Database"}, "values": {"electron_phonon_coupling_lambda": 0.1, "lambda_by_the_element_that_moves": {"Pd": 0.06, "Cu": 0.04}, "three_lowest_branches_share_of_lambda_percent": 72, "most_strongly_coupled_share_of_the_zone_that_gives_half_of_lambda_percent": 31, "superconducting_temperature_K": 0.0, "superconducting_temperature_at_other_mu_star_K": {"0.10": 0, "0.16": 0}, "superconducting_temperature_anisotropic_K": 0.0, "sommerfeld_coefficient_with_phonon_enhancement_mJ_per_K2_per_mol_of_formula_units": 3.4, "states_of_both_spins_at_fermi_level_per_eV_per_atom": 0.65, "plasma_energy_eV": 6.0, "root_mean_square_fermi_speed_1e6_m_per_s": 0.53, "coupling_weighted_logarithmic_mean_phonon_energy_meV": 13, "coupling_weighted_root_mean_square_phonon_energy_meV": 17, "lambda_times_mean_square_phonon_energy_meV2": 28, "phonon_energy_below_which_half_of_lambda_lies_meV": 14, "highest_phonon_energy_meV": 29}, "measured": ["The measured resistivity is 5.48 μΩ cm, with traces of the disordered fcc phase, at an unstated temperature, by measuring electrical resistance, on a polycrystal (Novikova et al., 2021).", "A measured resistivity includes scattering by defects, and in a magnet by spins."], "ground_state": {"method": "r²SCAN", "program": "dft", "energy_above_hull_meV_per_atom": 0, "magnetic_order": "none"}, "notes_on_the_results": {"notes": ["With an eighth of the points on the mesh for the Fermi surface, λ comes out 4% lower. The density of states on the mesh for the Fermi surface is 3% below the converged one, so λ is probably about as much too low. The phonons' own mesh wasn't refined. The phonons were calculated directly at only some of the wavevectors that would double the primitive cell, so an instability there could be missed. They are only interpolated at q = (0.5, 0, 0) and q = (0.5, 0.5, 0) in the reciprocal axes of the cell that is given.", "The remaining notes are on the crystal's structure and ground state.", "Learned potentials relaxed some other structures of this formula and put them higher, and DFT didn't calculate them, so one may still be lower."]}, "run_times": {"this_property": ["r²SCAN single point (2 atoms, 500 k-points): 3 s on 4 vCPUs (AMD EPYC).", "r²SCAN relaxation, 2 runs (2 atoms): 10 s (3,456 k-points, 3 steps) and 14 s (8,788 k-points, 2 steps) on 4 vCPUs (AMD EPYC).", "r²SCAN DFPT electron–phonon coupling with its ground state, Boltzmann resistivity and Eliashberg equations (2 atoms, 1,458 k-points, 54-point q-mesh, 27,648-point fine k- and q-mesh): 4.7 min on 16 vCPUs (AMD EPYC).", "Together these used 78 vCPU-minutes."]}}